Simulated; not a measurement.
{"formula": "Sc2Pd3Zn", "space_group": "P-3m1", "property": "plasma frequency and Fermi velocity", "method": {"name": "r²SCAN", "program": "The DFT code and BoltzTraP2 26.3.1", "known_error": "In our tests on 28 metals, its plasma frequencies missed the measured ones by 13% in the median and were mostly too high, most of all in the magnets Fe and FeSn, at 1.7 and 2.6 times the measured."}, "notes": ["BoltzTraP2 interpolated the bands from 2234 irreducible k-points. The sums over the Fermi surface are at 300 K, without spin–orbit coupling. The plasma frequency is Drude's, unscreened. All electrons are taken to have one mean free path λ, which isn't calculated. Correlations that make electrons heavier are left out."], "structure": {"cell": {"a": 4.548, "c": 11.04}, "sites": [["Sc", "1a", 0, 0, 0], ["Sc", "1b", 0, 0, 0.5], ["Sc", "2d", "1/3", "2/3", 0.1819], ["Pd", "2c", 0, 0, 0.253], ["Pd", "2d", "1/3", "2/3", 0.4254], ["Pd", "2d", "1/3", "2/3", 0.9163], ["Zn", "2d", "1/3", "2/3", 0.6675]], "relaxed_in": "r²SCAN", "starting_structure": "a calculated one from the Alexandria database"}, "values": {"plasma_frequency_eV": 4.69, "rms_fermi_velocity_1e5_m_per_s": 5.38, "resistivity_times_mean_free_path_1e-16_ohm_m2": 12.7, "lowest_plasma_frequency_eV": 4.54, "highest_plasma_frequency_eV": 4.99, "resistivity_times_mean_free_path_along_best_axis_1e-16_ohm_m2": 11.2, "resistivity_times_mean_free_path_along_worst_axis_1e-16_ohm_m2": 13.6}, "ground_state": {"method": "r²SCAN", "program": "dft", "energy_above_hull_meV_per_atom": 19, "magnetic_order": "none"}, "notes_on_the_results": {"notes": ["The plasma frequency is 4.54 eV in the ab plane and 4.99 along c, with a root mean square of 4.69. On their own k-mesh, these sums have 0.48 states per eV and atom at the Fermi level.", "The resistivity times λ is 13.6 × 10⁻¹⁶ Ω m² in the ab plane and 11.2 along c, with a harmonic mean of 12.7."]}, "run_times": {"this_property": ["r²SCAN single point with band energies (12 atoms, 243 k-points, bands at 54 k-points): 20 s on 4 vCPUs (AMD EPYC).", "r²SCAN single point with band energies, 10 runs (12 atoms, 243 k-points): from 10 s (bands at 119 k-points) to 31 s (bands at 320 k-points) on 16 vCPUs (AMD EPYC), summing to 3.7 min.", "BoltzTraP2, band interpolation and Boltzmann transport, 5 runs (12 atoms): from 4 s (7 bands, 54 irreducible k-points) to 32 s (7 bands, 2,234 irreducible k-points) on 4 vCPUs (AMD EPYC), summing to 53 s.", "Together these used 64 vCPU-minutes."]}}